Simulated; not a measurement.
{"material": "amorphous Hf₅₂Al₃₂Zr₁₆ oxide", "nominal_atomic_percent": {"Al": 11.27, "Hf": 18.31, "O": 64.79, "Zr": 5.63}, "how_its_cells_were_made": "The learned potential PET-MAD-S 1.6 cooled 6 melts of about 100 atoms (starting temperature 4000 to 4500 K) at 88 to 98 K/ps, with its pressure corrected to DFT's, to 45% of their starting temperature, and then to 300 K in a few ps. VASP, in r²SCAN+rVV10 without spin, then relaxed each glass's atoms and volume at 0 K. Springs kept the hot anions from pairing. So fast a quench leaves more disorder than a real glass has, and the composition may really crystallise or unmix.", "cell": "Number 4 of 6. One cell's values scatter about the glass's.", "atoms_in_the_cell": {"Al": 12, "Hf": 19, "O": 66, "Zr": 5}, "structure": {"method": "A learned potential's quench, last relaxed in r²SCAN+rVV10 by our DFT code.", "cubic_cell_side_angstrom": 10.571, "positions_angstrom": {"Al": [[6.7, 3.55, 5.45], [1.2, 8.66, 5.67], [5.0, 5.38, 3.78], [0.31, 4.64, 9.55], [5.85, 1.76, 8.22], [6.97, 8.13, 3.53], [2.87, 1.12, 4.77], [8.73, 10.44, 2.16], [1.27, 2.99, 6.41], [0.62, 7.29, 10.36], [6.51, 9.5, 8.3], [9.19, 8.14, 7.81]], "Hf": [[5.29, 6.77, 9.21], [1.67, 5.58, 4.18], [6.54, 4.73, 0.96], [2.01, 6.18, 7.31], [1.33, 2.23, 1.87], [4.03, 8.41, 3.65], [7.81, 1.87, 0.04], [9.45, 1.79, 7.78], [3.68, 9.65, 7.12], [5.11, 2.09, 2.13], [2.92, 5.03, 1.12], [9.15, 2.39, 4.39], [3.1, 9.81, 0.18], [6.09, 0.67, 5.26], [8.87, 9.67, 5.4], [4.23, 4.13, 6.98], [8.39, 7.4, 0.45], [6.19, 9.78, 0.76], [2.47, 2.18, 9.15]], "O": [[0.63, 6.65, 5.83], [6.37, 0.43, 9.47], [1.01, 1.82, 7.96], [5.96, 5.06, 7.87], [3.75, 5.94, 8.28], [2.39, 8.14, 7.04], [8.31, 7.55, 4.65], [4.54, 8.51, 10.46], [4.55, 1.3, 4.0], [8.18, 4.1, 6.22], [9.79, 1.87, 10.07], [2.92, 2.49, 5.88], [1.75, 1.03, 0.19], [4.34, 2.7, 8.59], [5.77, 2.55, 6.56], [10.47, 6.31, 3.39], [8.82, 6.44, 7.3], [10.3, 8.86, 6.69], [9.65, 8.03, 9.48], [9.81, 3.9, 8.37], [1.81, 1.35, 3.45], [9.94, 5.59, 0.2], [3.06, 5.4, 5.7], [9.0, 0.49, 3.78], [7.51, 2.56, 8.62], [2.16, 7.76, 4.23], [0.92, 6.2, 8.95], [10.19, 7.85, 1.24], [7.23, 5.92, 9.87], [1.64, 3.77, 10.37], [0.05, 9.18, 4.32], [7.77, 8.98, 7.21], [5.56, 0.21, 7.21], [6.99, 0.91, 1.84], [2.1, 4.04, 7.7], [0.57, 4.2, 5.2], [5.63, 4.17, 2.66], [4.74, 5.61, 0.32], [5.39, 4.64, 5.27], [1.92, 6.66, 0.87], [8.28, 3.66, 0.9], [5.5, 8.95, 2.45], [8.47, 10.43, 0.35], [10.53, 10.37, 1.79], [3.34, 2.94, 1.63], [7.04, 2.31, 4.26], [9.52, 10.53, 8.41], [3.23, 0.16, 8.8], [6.95, 8.43, 9.87], [3.45, 5.71, 3.02], [4.53, 0.49, 0.99], [5.96, 2.87, 0.38], [8.12, 0.94, 6.2], [2.22, 10.32, 5.75], [5.13, 8.37, 7.92], [1.27, 4.35, 2.39], [10.38, 1.99, 5.93], [7.88, 8.79, 2.05], [8.65, 4.45, 3.87], [4.53, 9.54, 5.17], [1.37, 8.96, 10.14], [10.0, 2.66, 2.54], [2.74, 9.23, 2.18], [7.79, 6.09, 1.89], [7.01, 9.66, 4.51], [5.58, 7.02, 3.93]], "Zr": [[9.68, 4.74, 2.13], [7.95, 4.82, 8.16], [10.41, 10.43, 10.18], [9.32, 5.91, 5.23], [0.83, 8.6, 2.62]]}}, "density": {"method": "The volume that VASP's r²SCAN+rVV10 gave after the learned potential's quench.", "known_error": "It was 4% from the measured density (root mean square) in 45 oxide glasses and dense films.", "g_per_cm3": 7.35}, "thermal_conductivity": {"method": "Calculated by the harmonic theory of Allen and Feldman, in r²SCAN+rVV10 without spin, by our plane-wave PAW DFT code. That relaxed the cell's atoms again at its volume, to 0.003 eV/Å, and found its force constants by perturbation theory, at 500 eV and Γ. They were interpolated to 4×4×4 wavevectors, with the long-ranged forces of the Born charges. A mode's diffusivity sums its couplings to the others by the heat flux, and we gave that sum's delta function a Gaussian's standard deviation of 1.2 meV, which is four spacings of the lower half of the modes. The modes have Bose–Einstein statistics, and the structure is frozen at every temperature. Anharmonicity, the long free paths of sound waves, any electrons' heat and a film's interfaces are left out.", "known_error": "It usually reads low, and it failed its check on films. For about 55 bulk oxide glasses at room temperature, it gave a median 0.8 of the measured value, and 0.65 to 1.1 for eight in ten. About a quarter of those were measured as diffusivities, which we multiplied by our own heat capacities. For 19 oxide and nitride films the median was 0.8 too, but that range was 0.5 to 1.6, and it predicted the changes between one laboratory's films no better than assuming none. In–Zn and In–Ga–Zn oxides read 0.45 to 0.75, and no oxide of Hf or Zr could be checked. Other temperatures are nearly unchecked, and the cold values can be much lower still, as Si₃N₄'s was at 100 K.", "at_300_k_w_per_m_k": 0.943, "along_x_y_and_z_at_300_k_w_per_m_k": [0.951, 0.903, 0.974], "by_temperature_w_per_m_k": {"100 K": 0.414, "150 K": 0.601, "200 K": 0.75, "250 K": 0.862, "300 K": 0.943, "400 K": 1.05, "500 K": 1.11, "600 K": 1.14}}, "dielectric_response": {"method": "Perturbation theory in r²SCAN+rVV10 by our DFT code, on a shifted 2×2×2 mesh, with the ions' part from the harmonic modes at Γ. One soft mode can dominate that part in a cell.", "known_error": "These weren't themselves checked against measurements. In 356 oxide cells both constants were a median 2% above those of a method in VASP, whose static constant erred by about 25% against measured oxides. That one was 1.6 to 1.8 times too high for five of nine films with much La or Zr, and only 0.4 to 0.6 of the four highest measured constants, those of Nb₂O₅, SrTa₂O₆, LaLuO₃ and a bismuth borate.", "electronic_dielectric_constant": 4.05, "static_dielectric_constant": 18.8, "mean_born_charges_e": {"Al": 3.04, "Hf": 4.89, "O": -2.34, "Zr": 4.99}}, "run_times": ["r²SCAN+rVV10 relaxation, perturbation theory with a field and Allen–Feldman sums in our DFT code (102 atoms): 702 s on 16 vCPUs (AMD EPYC)."]}